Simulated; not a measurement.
{"formula": "CeNiGa", "space_group": "Pnma", "property": "relaxed structure and formation energy", "method": {"name": "r²SCAN", "program": "dft", "known_error": "On alloys and other crystals with few anions or none in our tests, it missed measured formation enthalpies by 0.05 eV per atom and volumes by 1.5% on average. Its competing phases and elements may have used any of our builds. Put on one zero, their energies agreed within 0.13 meV per atom in nine of ten, but about one magnetic run in fifty ended in another state."}, "notes": ["The hull is built from a list of measured and predicted phases of these elements, in the same method. Most of those were relaxed by a learned potential and then loosely by DFT, which in a few left the potential's cell as it was.", "In our tests the cohesive energies of 22 transition metals missed by 0.4 eV per atom on average, and a compound carries its elements' errors in proportion.", "The states at the Fermi level are averaged over about 0.1 eV.", "The formation energy is relative to fcc Ce, ferromagnetic fcc Ni and α-Ga.", "r²SCAN leaves the 4f electron of trivalent Ce at the Fermi level, which can make an insulator a metal. A partly filled 4f shell has several states in r²SCAN, and a calculation can end in one that is up to 0.1 eV per atom above the lowest.", "r²SCAN can give a metal moments that are too large, or that the real one lacks, and can choose the wrong order.", "The moment on Ce is the spin alone, without the orbital moment, which opposes the spin and is usually larger."], "caution": "Some of these results are doubtful; see the notes after them.", "structure": {"cell": {"a": 7.372, "b": 4.495, "c": 6.641}, "sites": [["Ce", "4c", 0.0317, 0.25, 0.1734], ["Ni", "4c", 0.3367, 0.25, 0.9186], ["Ga", "4c", 0.1747, 0.25, 0.6015]], "relaxed_in": "r²SCAN", "before_relaxation": {"source": "a calculated one from the Materials Project", "space_group": "Pnma", "cell": {"a": 7.406, "b": 4.498, "c": 6.708}, "sites": [["Ce", "4c", 0.0283, 0.25, 0.1794], ["Ni", "4c", 0.3428, 0.25, 0.9235], ["Ga", "4c", 0.1834, 0.25, 0.6042]]}}, "values": {"formation_energy_eV_per_atom": -0.576, "energy_above_hull_meV_per_atom": 26, "cohesive_energy_eV_per_atom": 4.4, "band_gap_eV": 0.0, "states_at_fermi_level_per_eV_per_atom": 1.18, "unenhanced_sommerfeld_coefficient_mJ_per_K2_per_mol_of_atoms": 2.78, "density_g_per_cm3": 8.11, "volume_Å3_per_atom": 18.34, "magnetic_order": "antiferromagnetic", "kind_of_order_is_decided_in_this_method": false, "net_moment_μB_per_formula_unit": 0.0, "dimensions_of_bonding": 3, "is_polar": false, "nearest_neighbours_Å": {"Ni–Ga": 2.42, "Ce–Ni": 2.81}, "neighbours": {"Ce": "4 Ni (1 at 2.81, 2 at 2.94 and 1 at 3.07 Å), 6 Ga at 3.03 to 3.20 Å and 4 Ce (2 at 3.25 and 2 at 3.82 Å) [2 more Ni at 3.58 Å]", "Ni": "4 Ga (1 at 2.42, 1 at 2.50 and 2 at 2.56 Å) and 4 Ce (1 at 2.81, 2 at 2.94 and 1 at 3.07 Å)", "Ga": "4 Ni (1 at 2.42, 1 at 2.50 and 2 at 2.56 Å) and 6 Ce at 3.03 to 3.20 Å"}, "shortest_distances_of_other_pairs_Å": {"Ni–Ni": 3.47, "Ga–Ga": 3.67}, "lowest_mixture_of_other_formulas": [{"formula": "CeNi2Ga", "space_group": "Pmma", "share_of_atoms": 0.444, "formation_energy_eV_per_atom": -0.504, "structure_is_from": "Alexandria"}, {"formula": "CeGa2", "space_group": "I4_1/amd", "share_of_atoms": 0.333, "formation_energy_eV_per_atom": -0.733, "structure_is_by_analogy": true}, {"formula": "CeNi", "space_group": "Fd-3m", "share_of_atoms": 0.222, "formation_energy_eV_per_atom": -0.386, "structure_is_from": "Alexandria"}], "energy_above_that_mixture_meV_per_atom": -21}, "notes_on_the_results": {"notes": ["DFT reaches this structure both by itself and after a learned potential has taken the relaxation's first steps. No distortion of lower symmetry was looked for, except any that an order of spins or orbitals brings, so the crystal may be unstable against one.", "The crystal lies 26 meV per atom above another structure of this formula, one from the Materials Project in space group P-62m. That structure has a formation energy of −0.602 eV per atom and 17.9 Å³ per atom, and is listed with 9 atoms in its primitive cell. On its own mesh of k-points, that structure's gap is zero in r²SCAN.", "The magnetic order is undecided, since the lowest states are too close to rank with confidence."]}, "run_times": {"relaxation_and_ground_state": ["r²SCAN single point, 2 runs (12 atoms, spin-polarised): 82 s (54 k-points) and 1.7 min (48 k-points) on 4 vCPUs (Intel Xeon 6975P-C).", "r²SCAN relaxation (12 atoms, 200 k-points, spin-polarised, 12 steps): 44 s on 16 vCPUs (AMD EPYC).", "r²SCAN relaxation (12 atoms, 200 k-points, spin-polarised, 3 steps): 2.5 min on 4 vCPUs (Intel Xeon Platinum 8124M).", "r²SCAN relaxation (12 atoms, 72 k-points, spin-polarised, 4 steps): 5.7 min on 4 vCPUs (Intel Xeon 6975P-C).", "r²SCAN single point, 18 runs (light settings): from 11 s (12 atoms, 210 k-points) to 11 min (24 atoms, 120 k-points, spin-polarised) on 4 vCPUs, summing to 39 min.", "r²SCAN single point, 3 runs (spin-polarised): from 34 s (24 atoms, 112 k-points, light settings) to 62 s (24 atoms, 200 k-points) on 16 vCPUs, summing to 2.5 min.", "r²SCAN single point with band energies (24 atoms, 200 k-points, bands at 164 k-points, spin-polarised): 2.6 min on 16 vCPUs (Intel Xeon).", "Together these used 4.9 vCPU-hours."]}}